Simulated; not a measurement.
{"material": "Ag(001) on WSi-ended W₅Si₃(110) (W₅Si₃ structure)", "family": "metal films on silicides and a germanide", "design": {"metal": "Ag(001)", "substrate": "W5Si3(110):WSi"}, "interface": "Ag(001) on WSi-ended W₅Si₃(110) (W₅Si₃ structure)", "metal_structure": "fcc", "model": "A clean film on a clean face, at 0 K. It is strained to a common cell with at least six of its atoms to a layer, and never to a smaller one or a multiple of that, even where the two lattices match, so it usually meets the face at many different sites. The work of adhesion is the work to part them, or twice the metal's surface energy if that is less. The contact angle follows from it by the Young–Dupré equation.", "method": "r²SCAN+rVV10 with PAW at 450 eV, in the DFT code. The learned potential PET-MAD searched for the face's reconstruction and the film's placing, and DFT relaxed the lowest that it found, with the ceramic's lower half held and the film's outer layers rigid. There is no dipole correction. Each material's crystal and surface energy, and an insulator's band edges, were calculated once beforehand, and aren't among this design's timed runs.", "check_against_measurements": {"summary": "No measurement of wetting was found for these crystals, so the values are unchecked. On insulating oxides and halides, the same method's changes were 0.73 J/m² off, against 0.84 for predicting none.", "properties": {}}, "known_limit": "The work to part is the strained film's, while the metal's surface energy is the unstrained one. The contact angle, the cap on the work of adhesion and any interface energy therefore mix the two, and may be biased where the strain changes the film's area by over 5%, as it does in this cell. The size of that bias wasn't calculated.", "warnings": ["This face's ending names its highest atoms, or an ionic crystal's highest cation, which needn't make up its whole outer plane."], "work_of_adhesion_J_per_m2": 2.59, "work_to_part_J_per_m2": 2.74, "work_to_part_before_sides_relax_J_per_m2": 3.09, "work_to_part_by_PET_MAD_J_per_m2": 2.11, "given_back_as_sides_relax_J_per_m2": {"film": 0.24, "ceramic": 0.1}, "contact_angle_degrees": 0, "metal_surface_energy_J_per_m2": 1.29, "ceramic_surface_energy_mean_of_both_faces_J_per_m2": 2.75, "first_layer_above_highest_ceramic_atom_angstrom": 2.06, "first_layer_to_nearest_ceramic_atom": {"Ag–W": {"least_angstrom": 2.64, "mean_angstrom": 2.85, "film_atoms": 17, "film_atoms_near_the_least": 14, "near_means_within_angstrom": 0.35}, "Ag–Si": {"least_angstrom": 2.49, "mean_angstrom": 3.22, "film_atoms": 17, "film_atoms_near_the_least": 8, "near_means_within_angstrom": 0.35}}, "in_the_top_angstrom_of_a_cell_of_the_bare_face": "1 Si and 2 W", "area_angstrom2": 133.9, "film_principal_strains": [-0.0168, -0.0354], "angle_as_laid_between_film_shortest_in_plane_bond_and_face_shortest_repeat_degrees": 8.2, "k_mesh": [3, 2, 1], "crystals": ["W₅Si₃ is indexed in I4/mcm, with a = 9.601 Å, c = 4.930 Å, as DFT relaxed it. It started from the Materials Project's entry mp-31219, which PET-MAD relaxed first."], "structure_relaxed_by_PET_MAD": {"cell_angstrom": [[8.905, -4.634, 0.0], [2.174, 13.903, 0.0], [0.0, 0.0, 32.113]], "elements": ["W", "W", "W", "W", "W", "W", "W", "W", "Si", "Si", "Si", "Si", "W", "W", "W", "W", "W", "W", "W", "W", "Si", "Si", "Si", "Si", "Si", "Si", "Si", "Si", "W", "W", "W", "W", "W", "W", "W", "W", "W", "W", "W", "W", "W", "W", "W", "W", "Si", "Si", "Si", "Si", "W", "W", "W", "W", "W", "W", "W", "W", "Si", "Si", "Si", "Si", "Si", "Si", "Si", "Si", "W", "W", "W", "W", "W", "W", "W", "W", "Si", "Si", "Si", "Si", "W", "W", "W", "W", "W", "W", "W", "W", "Si", "Si", "Si", "Si", "Si", "Si", "Si", "Si", "W", "W", "W", "W", "W", "W", "W", "W", "W", "W", "W", "W", "W", "W", "W", "W", "Si", "Si", "Si", "Si", "W", "W", "W", "W", "W", "W", "W", "W", "Si", "Si", "Si", "Si", "Si", "Si", "Si", "Si", "Ag", "Ag", "Ag", "Ag", "Ag", "Ag", "Ag", "Ag", "Ag", "Ag", "Ag", "Ag", "Ag", "Ag", "Ag", "Ag", "Ag", "Ag", "Ag", "Ag", "Ag", "Ag", "Ag", "Ag", "Ag", "Ag", "Ag", "Ag", "Ag", "Ag", "Ag", "Ag", "Ag", "Ag", "Ag", "Ag", "Ag", "Ag", "Ag", "Ag", "Ag", "Ag", "Ag", "Ag", "Ag", "Ag", "Ag", "Ag", "Ag", "Ag", "Ag", "Ag", "Ag", "Ag", "Ag", "Ag", "Ag", "Ag", "Ag", "Ag", "Ag", "Ag", "Ag", "Ag", "Ag", "Ag", "Ag", "Ag"], "positions_angstrom": [[9.31, 0.69, 17.939], [1.895, 0.73, 17.972], [7.536, 5.321, 17.956], [5.648, 9.981, 17.959], [2.905, 6.224, 17.946], [4.465, 1.595, 17.988], [9.946, 6.271, 17.961], [5.969, -3.014, 17.942], [9.642, 3.409, 18.085], [2.393, 3.406, 18.046], [7.823, 8.154, 18.093], [3.988, -1.086, 18.051], [2.909, 8.942, 17.103], [4.642, 4.248, 17.126], [10.021, 8.984, 17.078], [6.23, -0.358, 17.056], [7.442, 2.602, 17.061], [9.046, -1.949, 17.059], [5.652, 7.271, 17.102], [3.915, 11.966, 17.132], [8.265, 0.36, 15.701], [1.006, 0.369, 15.696], [6.58, 4.993, 15.695], [4.867, 9.634, 15.668], [3.692, 6.587, 15.663], [5.368, 1.944, 15.703], [1.979, 11.228, 15.695], [7.02, -2.679, 15.704], [10.028, 2.33, 15.656], [2.776, 2.322, 15.654], [8.3, 6.962, 15.69], [4.41, -2.313, 15.687], [9.166, 4.624, 15.689], [1.97, 4.63, 15.679], [7.435, 9.255, 15.663], [3.597, -0.006, 15.654], [7.346, 2.641, 14.346], [9.011, -1.966, 14.348], [5.648, 7.285, 14.34], [3.938, 11.946, 14.354], [2.91, 8.935, 14.341], [4.617, 4.272, 14.355], [10.112, 8.944, 14.348], [6.27, -0.348, 14.35], [9.575, 3.48, 13.391], [2.356, 3.479, 13.389], [7.888, 8.1, 13.392], [4.027, -1.17, 13.39], [2.804, 6.249, 13.291], [4.483, 1.62, 13.304], [10.009, 6.265, 13.307], [6.148, -3.002, 13.311], [9.14, 0.683, 13.309], [1.901, 0.696, 13.304], [7.456, 5.319, 13.308], [5.756, 9.968, 13.295], [5.125, 5.788, 12.293], [6.806, 1.156, 12.291], [3.432, 10.433, 12.293], [8.481, -3.473, 12.292], [4.278, 8.11, 12.293], [5.965, 3.472, 12.294], [2.589, 12.748, 12.295], [7.642, -1.159, 12.291], [8.289, 3.01, 11.274], [1.067, 3.01, 11.274], [6.606, 7.644, 11.274], [4.923, 12.279, 11.274], [1.948, 8.576, 11.274], [3.631, 3.941, 11.274], [9.171, 8.576, 11.274], [5.314, -0.693, 11.274], [1.508, 5.793, 11.167], [3.19, 1.159, 11.167], [8.73, 5.793, 11.167], [7.047, 10.427, 11.167], [3.756, 6.61, 10.247], [5.439, 1.975, 10.247], [2.073, 11.244, 10.247], [7.122, -2.659, 10.247], [8.164, 0.342, 10.247], [0.942, 0.342, 10.247], [6.482, 4.976, 10.247], [4.799, 9.611, 10.247], [7.423, 2.696, 8.897], [9.106, -1.939, 8.897], [5.74, 7.33, 8.897], [4.058, 11.964, 8.897], [2.814, 8.89, 8.897], [4.497, 4.256, 8.897], [10.037, 8.89, 8.897], [6.18, -0.378, 8.897], [9.148, 4.643, 8.89], [1.925, 4.643, 8.89], [7.465, 9.277, 8.89], [3.608, 0.008, 8.89], [1.09, 6.943, 8.89], [2.773, 2.309, 8.89], [8.313, 6.943, 8.89], [6.63, 11.578, 8.89], [8.205, 0.357, 7.539], [0.983, 0.357, 7.539], [6.522, 4.992, 7.539], [4.84, 9.626, 7.539], [3.715, 6.595, 7.539], [5.398, 1.96, 7.539], [2.032, 11.229, 7.539], [7.081, -2.674, 7.539], [1.508, 5.794, 6.473], [3.19, 1.159, 6.473], [8.73, 5.794, 6.473], [7.047, 10.428, 6.473], [1.947, 8.574, 6.581], [3.63, 3.94, 6.581], [9.17, 8.574, 6.581], [5.313, -0.694, 6.581], [8.291, 3.012, 6.581], [1.069, 3.012, 6.581], [6.608, 7.646, 6.581], [4.925, 12.281, 6.581], [4.277, 8.11, 5.501], [5.96, 3.476, 5.501], [2.594, 12.744, 5.501], [7.643, -1.159, 5.501], [5.12, 5.793, 5.5], [6.803, 1.159, 5.5], [3.437, 10.427, 5.5], [8.486, -3.476, 5.5], [6.43, 3.281, 19.642], [10.563, 1.976, 20.362], [9.247, 4.498, 20.325], [8.333, 7.085, 20.33], [14.592, 1.218, 20.027], [13.189, 3.441, 19.745], [11.905, 5.743, 19.945], [11.117, 8.309, 19.658], [9.707, 10.638, 20.159], [15.876, 4.937, 20.357], [14.206, 7.288, 20.252], [13.1, 9.914, 20.625], [11.776, 12.46, 20.078], [7.842, 0.948, 20.212], [16.866, 8.386, 20.059], [15.614, 10.914, 20.649], [12.303, -0.371, 20.208], [6.4, 1.249, 22.552], [10.131, 0.218, 22.428], [8.784, 2.686, 22.433], [7.509, 5.18, 22.392], [14.075, -0.859, 22.387], [12.706, 1.557, 22.308], [11.358, 3.956, 22.301], [10.094, 6.401, 22.377], [8.81, 8.897, 22.418], [15.127, 2.985, 22.328], [13.763, 5.377, 22.316], [12.424, 7.815, 22.394], [11.196, 10.338, 22.506], [9.869, 12.737, 22.268], [16.353, 6.708, 22.417], [14.98, 9.068, 22.526], [13.701, 11.771, 22.517], [6.976, 3.198, 24.575], [10.771, 2.107, 24.575], [9.455, 4.561, 24.575], [8.139, 7.014, 24.575], [14.566, 1.017, 24.575], [13.25, 3.47, 24.575], [11.934, 5.924, 24.575], [10.618, 8.377, 24.575], [9.302, 10.831, 24.575], [15.729, 4.833, 24.575], [14.413, 7.287, 24.575], [13.097, 9.74, 24.575], [11.781, 12.194, 24.575], [8.292, 0.744, 24.575], [16.892, 8.65, 24.575], [15.576, 11.103, 24.575], [12.087, -0.346, 24.575], [6.394, 1.29, 26.612], [10.189, 0.199, 26.612], [8.874, 2.652, 26.612], [7.558, 5.106, 26.612], [13.984, -0.891, 26.612], [12.668, 1.562, 26.612], [11.352, 4.016, 26.612], [10.037, 6.469, 26.612], [8.721, 8.922, 26.612], [15.147, 2.925, 26.612], [13.831, 5.379, 26.612], [12.516, 7.832, 26.612], [11.2, 10.286, 26.612], [9.884, 12.739, 26.612], [16.31, 6.742, 26.612], [14.995, 9.195, 26.612], [13.679, 11.649, 26.612]]}, "structure_relaxed_by_DFT": {"cell_angstrom": [[8.905, -4.634, 0.0], [2.174, 13.903, 0.0], [0.0, 0.0, 32.113]], "elements": ["W", "W", "W", "W", "W", "W", "W", "W", "Si", "Si", "Si", "Si", "W", "W", "W", "W", "W", "W", "W", "W", "Si", "Si", "Si", "Si", "Si", "Si", "Si", "Si", "W", "W", "W", "W", "W", "W", "W", "W", "W", "W", "W", "W", "W", "W", "W", "W", "Si", "Si", "Si", "Si", "W", "W", "W", "W", "W", "W", "W", "W", "Si", "Si", "Si", "Si", "Si", "Si", "Si", "Si", "W", "W", "W", "W", "W", "W", "W", "W", "Si", "Si", "Si", "Si", "W", "W", "W", "W", "W", "W", "W", "W", "Si", "Si", "Si", "Si", "Si", "Si", "Si", "Si", "W", "W", "W", "W", "W", "W", "W", "W", "W", "W", "W", "W", "W", "W", "W", "W", "Si", "Si", "Si", "Si", "W", "W", "W", "W", "W", "W", "W", "W", "Si", "Si", "Si", "Si", "Si", "Si", "Si", "Si", "Ag", "Ag", "Ag", "Ag", "Ag", "Ag", "Ag", "Ag", "Ag", "Ag", "Ag", "Ag", "Ag", "Ag", "Ag", "Ag", "Ag", "Ag", "Ag", "Ag", "Ag", "Ag", "Ag", "Ag", "Ag", "Ag", "Ag", "Ag", "Ag", "Ag", "Ag", "Ag", "Ag", "Ag", "Ag", "Ag", "Ag", "Ag", "Ag", "Ag", "Ag", "Ag", "Ag", "Ag", "Ag", "Ag", "Ag", "Ag", "Ag", "Ag", "Ag", "Ag", "Ag", "Ag", "Ag", "Ag", "Ag", "Ag", "Ag", "Ag", "Ag", "Ag", "Ag", "Ag", "Ag", "Ag", "Ag", "Ag"], "positions_angstrom": [[9.326, 0.739, 17.901], [1.91, 0.723, 17.919], [7.534, 5.333, 17.92], [5.633, 9.949, 17.914], [2.93, 6.265, 17.906], [4.447, 1.591, 17.928], [9.958, 6.261, 17.919], [5.963, -3.059, 17.902], [9.647, 3.426, 18.023], [2.385, 3.424, 17.964], [7.82, 8.15, 18.028], [3.999, -1.105, 17.967], [2.962, 8.959, 17.106], [4.686, 4.251, 17.128], [10.06, 8.999, 17.062], [6.282, -0.352, 17.035], [7.411, 2.587, 17.045], [8.998, -1.956, 17.044], [5.608, 7.244, 17.103], [3.874, 11.961, 17.134], [8.289, 0.359, 15.678], [1.014, 0.373, 15.664], [6.587, 5.003, 15.669], [4.873, 9.642, 15.628], [3.69, 6.576, 15.624], [5.362, 1.941, 15.67], [1.977, 11.216, 15.665], [7.002, -2.68, 15.681], [10.035, 2.329, 15.644], [2.783, 2.323, 15.623], [8.302, 6.962, 15.656], [4.408, -2.314, 15.64], [9.169, 4.624, 15.655], [1.976, 4.63, 15.637], [7.433, 9.256, 15.648], [3.592, -0.009, 15.624], [7.356, 2.645, 14.336], [9.018, -1.971, 14.349], [5.662, 7.29, 14.326], [3.951, 11.949, 14.344], [2.9, 8.927, 14.326], [4.609, 4.268, 14.347], [10.106, 8.939, 14.336], [6.269, -0.345, 14.349], [9.579, 3.475, 13.377], [2.356, 3.478, 13.369], [7.884, 8.111, 13.377], [4.027, -1.163, 13.37], [2.808, 6.252, 13.273], [4.488, 1.622, 13.289], [10.014, 6.27, 13.298], [6.156, -2.998, 13.309], [9.131, 0.68, 13.306], [1.894, 0.697, 13.287], [7.45, 5.313, 13.301], [5.749, 9.966, 13.274], [5.125, 5.788, 12.288], [6.807, 1.156, 12.285], [3.432, 10.431, 12.287], [8.48, -3.474, 12.286], [4.278, 8.11, 12.284], [5.965, 3.472, 12.287], [2.591, 12.748, 12.287], [7.643, -1.159, 12.287], [8.289, 3.01, 11.274], [1.067, 3.01, 11.274], [6.606, 7.644, 11.274], [4.923, 12.279, 11.274], [1.948, 8.576, 11.274], [3.631, 3.941, 11.274], [9.171, 8.576, 11.274], [5.314, -0.693, 11.274], [1.508, 5.793, 11.167], [3.19, 1.159, 11.167], [8.73, 5.793, 11.167], [7.047, 10.427, 11.167], [3.756, 6.61, 10.247], [5.439, 1.975, 10.247], [2.073, 11.244, 10.247], [7.122, -2.659, 10.247], [8.164, 0.342, 10.247], [0.942, 0.342, 10.247], [6.482, 4.976, 10.247], [4.799, 9.611, 10.247], [7.423, 2.696, 8.897], [9.106, -1.939, 8.897], [5.74, 7.33, 8.897], [4.058, 11.964, 8.897], [2.814, 8.89, 8.897], [4.497, 4.256, 8.897], [10.037, 8.89, 8.897], [6.18, -0.378, 8.897], [9.148, 4.643, 8.89], [1.925, 4.643, 8.89], [7.465, 9.277, 8.89], [3.608, 0.008, 8.89], [1.09, 6.943, 8.89], [2.773, 2.309, 8.89], [8.313, 6.943, 8.89], [6.63, 11.578, 8.89], [8.205, 0.357, 7.539], [0.983, 0.357, 7.539], [6.522, 4.992, 7.539], [4.84, 9.626, 7.539], [3.715, 6.595, 7.539], [5.398, 1.96, 7.539], [2.032, 11.229, 7.539], [7.081, -2.674, 7.539], [1.508, 5.794, 6.473], [3.19, 1.159, 6.473], [8.73, 5.794, 6.473], [7.047, 10.428, 6.473], [1.947, 8.574, 6.581], [3.63, 3.94, 6.581], [9.17, 8.574, 6.581], [5.313, -0.694, 6.581], [8.291, 3.012, 6.581], [1.069, 3.012, 6.581], [6.608, 7.646, 6.581], [4.925, 12.281, 6.581], [4.277, 8.11, 5.501], [5.96, 3.476, 5.501], [2.594, 12.744, 5.501], [7.643, -1.159, 5.501], [5.12, 5.793, 5.5], [6.803, 1.159, 5.5], [3.437, 10.427, 5.5], [8.486, -3.476, 5.5], [6.412, 3.28, 19.596], [10.542, 1.966, 20.278], [9.246, 4.498, 20.231], [8.328, 7.083, 20.234], [14.585, 1.205, 19.974], [13.198, 3.446, 19.784], [11.907, 5.749, 19.901], [11.118, 8.305, 19.627], [9.785, 10.673, 20.062], [15.898, 4.947, 20.272], [14.198, 7.291, 20.152], [13.087, 9.937, 20.555], [11.786, 12.542, 19.994], [7.773, 0.93, 20.119], [16.864, 8.319, 19.968], [15.612, 10.891, 20.572], [12.304, -0.366, 20.119], [6.389, 1.256, 22.466], [10.124, 0.222, 22.343], [8.777, 2.683, 22.335], [7.505, 5.171, 22.289], [14.058, -0.855, 22.305], [12.694, 1.568, 22.223], [11.348, 3.96, 22.227], [10.087, 6.41, 22.277], [8.81, 8.899, 22.32], [15.133, 2.984, 22.249], [13.77, 5.369, 22.224], [12.431, 7.807, 22.306], [11.196, 10.33, 22.428], [9.869, 12.738, 22.195], [16.357, 6.71, 22.326], [14.974, 9.064, 22.436], [13.694, 11.778, 22.426], [6.972, 3.199, 24.454], [10.766, 2.108, 24.454], [9.451, 4.562, 24.454], [8.135, 7.016, 24.454], [14.561, 1.018, 24.454], [13.245, 3.472, 24.454], [11.93, 5.925, 24.454], [10.614, 8.378, 24.454], [9.298, 10.832, 24.454], [15.724, 4.835, 24.454], [14.408, 7.288, 24.454], [13.093, 9.742, 24.454], [11.777, 12.195, 24.454], [8.287, 0.746, 24.454], [16.888, 8.651, 24.454], [15.572, 11.105, 24.454], [12.082, -0.345, 24.454], [6.39, 1.291, 26.491], [10.185, 0.2, 26.491], [8.869, 2.654, 26.491], [7.553, 5.107, 26.491], [13.98, -0.89, 26.491], [12.664, 1.563, 26.491], [11.348, 4.017, 26.491], [10.032, 6.47, 26.491], [8.716, 8.924, 26.491], [15.143, 2.926, 26.491], [13.827, 5.38, 26.491], [12.511, 7.833, 26.491], [11.195, 10.287, 26.491], [9.88, 12.74, 26.491], [16.306, 6.743, 26.491], [14.99, 9.196, 26.491], [13.674, 11.65, 26.491]]}, "work_of_adhesion_is_capped": "The calculated work to part is larger than the metal's own work of cohesion, so the work of adhesion is the latter. The work to part is the interface's, and a margin of under about 0.1 J/m² doesn't settle which would break first.", "run_times": ["search of a film's placings with PET-MAD (196 atoms): 239 s on 16 vCPUs (AMD EPYC).", "r²SCAN+rVV10 relaxation of a slab (196 atoms): 386 s on 60 vCPUs (AMD EPYC).", "r²SCAN+rVV10 relaxation of a slab, 4 runs (68 to 128 atoms): 63 to 962 s each on 16 vCPUs (AMD EPYC)."]}